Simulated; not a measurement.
{"formula": "Ag3As", "space_group": "Pm-3m", "property": "optical response and colour of a metal", "method": {"name": "r²SCAN", "program": "dft", "known_error": "In our tests on 21 metals, its reflectance near 633 nm missed the measured one by 4 percentage points in the median, but by 19 to 28 in copper, TiN and AuAl₂, and in an earlier test by 38 in VN."}, "notes": ["The spectrum is that of independent particles, without local fields or spin–orbit coupling. The free electrons' damping isn't calculated, but taken as 0.1 eV. The transitions between bands are smeared by 0.1 eV, and their lifetimes, which would smooth peaks and dips, are left out.", "A reflectance is a flat surface's at normal incidence, and the colour is that of its mirror reflection in daylight. They and ε are means over polarisations. The film is free-standing and has that mean ε, and the sunlight is AM1.5G. The sphere is far smaller than the wavelength, and a value for a range is a mean over photon energy. The dip is the lowest clear local minimum from 390 to 750 nm, and its place is only rough.", "r²SCAN puts the filled d bands of Ag too high, so any transitions from them begin too low, in a true metal by some tenths of an eV.", "The lowest plasmon is taken as the first energy at which ε₁ rises through zero with an ε₂ under 2, or under 5 if that zero is sharp. The strongest peak of energy loss can lie far higher. Over 8 eV ε₁ often grazes zero, so the plasmon can be many eV wide, and another zero could have counted. Its energy hasn't been tested against measurement."], "structure": {"cell": {"a": 4.132}, "sites": [["Ag", "3c", 0, 0.5, 0.5], ["As", "1a", 0, 0, 0]], "relaxed_in": "r²SCAN", "starting_structure": "a calculated one from the Alexandria database"}, "values": {"unscreened_plasma_energy_of_free_electrons_eV": 7.03, "lowest_plasmon_eV": 11.46, "interband_onset_eV": null, "reflectance_percent": {"450 nm": 42, "550 nm": 59, "633 nm": 56, "650 nm": 55}, "permittivity_at_633_nm": {"ε1": -4.5, "ε2": 15}, "dip_in_reflectance": {"wavelength_nm": 450, "reflectance_percent": 42}, "interband_ε2": {"0.5 eV": 22, "0.75 eV": 15, "1 eV": 9.0, "1.25 eV": 9.0, "1.5 eV": 9.7, "2 eV": 15, "3 eV": 11, "5 eV": 5.7}, "plasmonic_quality_−ε1/ε2_at_633_nm": 0.3, "colour_CIELAB": {"L*": 80, "a*": -4, "b*": 14, "C*": 15}, "sunlight_absorbed_by_an_opaque_piece_percent": 33, "daylight_through_a_10_nm_film_percent": 34, "absorption_of_a_small_sphere_in_water_um2_per_um3": {"400 to 700 nm": 23, "700 to 1350 nm": 6.6}, "mean_interband_ε2_from_800_to_2500_nm": 12}, "ground_state": {"method": "r²SCAN", "program": "dft", "energy_above_hull_meV_per_atom": 97, "magnetic_order": "none"}, "notes_on_the_results": {"notes": ["The mean ε₁ first rises through zero at 8.66 eV, but with an ε₂ of 2.6 that is too damped to count as a plasmon. With such a loss a zero counts only if its width is under a fifth of its energy, and this one's width is 4.34 eV. The lowest zero that is sharp, or has little loss, is the plasmon at 11.46 eV.", "Up to 8 eV, the mean ε₂ of the transitions between bands has local peaks of 15 at 2.0 eV and 12 at 3.1 eV. It is already over 1 at 0.3 eV, the lowest energy that is looked at, so no onset is given. A clear window, in which it stays under 1 just above the plasmon, is looked for only where the plasmon lies under 5 eV.", "Between 0.5 and 5 eV, a small sphere of it in water absorbs with its most prominent peak at 3.63 eV, where its cross-section for each volume is 56 μm² per μm³ and ε is −1.7 + 6.4i. By 5 eV that cross-section has risen further, to 81. The sphere's plasmon needs ε₁ near −3.5 and a small ε₂.", "The remaining notes are on the crystal's structure and ground state.", "Another structure of this formula, one built by analogy with a form of Ag₃Sb, in space group Pmmn, lies 11 meV per atom below the crystal."]}, "run_times": {"this_property": ["r²SCAN single point with independent-particle optics (4 atoms, 864 k-points, 59 bands, k·p interpolation between the k-points): 30 s on 4 vCPUs (Intel Xeon)."]}}